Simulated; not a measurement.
{"material": "amorphous B₀.₇In₀.₃O₁.₅ on GaN", "family": "amorphous insulators on GaN and silicon carbide", "design": {"channel": "GaN", "host": "B", "guest": "In", "share": 0.3, "nitrogen": 0}, "what": "one periodic stack of amorphous B₀.₇In₀.₃O₁.₅ and GaN(0001), with two interfaces", "formula": "Ga120In16B38H18N120O90", "method": "Quenched from the melt with the learned potential PET-MAD, and partly relaxed in r²SCAN with the channel's inner planes held. The barriers use this stack's line-up, HSE06 edges for the channel, and dielectric-dependent PBE0 edges for the vibrating glass. The channel is two mirrored halves, whose backs are capped with hydrogen and face each other across a gap.", "check_against_measurements": {"summary": "Barriers for holes were compared with 18 photoemission values from three groups, mostly of simple oxides on GaN. A change of insulator within one group's values was 0.63 eV off, against 1.03 eV for predicting no change, but among the metal oxides alone it was hardly better than predicting no change. Barriers for electrons failed the same check (1.6 eV off, no better than no change), and oxynitrides, the interface's own dipole and the other properties are unchecked.", "properties": {"barrier for holes": {"bar": "missed, with an error in a change of 0.63 eV, where 0.5 was allowed and predicting no change gives 1.03", "least_change_taken_as_resolved": "0.65 eV"}}, "failed": {"barrier for electrons": "an error in a change of 1.63 eV, against a bar of 0.50 and 1.60 for predicting no change"}}, "known_limit": "Against 12 measured cases on GaN and SiC, ten of this method's conduction edges were within about 0.8 eV, as often high as low. MgO's was about 3 eV too low, and that of an oxide of Al and Ti 1.5 eV too high. So a change in the barrier for electrons between insulators was no better than predicting none.", "caveats": ["By our own rule, a cell is partly crystallised if its cations' strongest Bragg peak is over half a perfect crystal's. Glassy ones have 0.15 to 0.4 of it, and some lie between.", "The hybrid's gaps of these glasses can miss those of real films by about 2 eV either way. Silica's is 9.9 eV against a measured 8.9 (Afanas'ev and Stesmans, 2000), and MgO's barriers on GaN are 2.3 eV for holes and 0.1 for electrons, against a measured 1.2 and 2.8 (Supardan and colleagues, 2019)."], "quench_ps": 13.8, "partly_crystallised": false, "strongest_bragg_peak_of_the_cations": 0.159, "barriers_ev": {"electrons": 1.231, "holes": 1.965}, "r2scan_gap_at_one_k_point_ev": 2.231, "largest_force_left_ev_angstrom": 0.134, "structure_from_learned_potential": {"lattice_angstrom": [[9.567, 5.524, 0.0], [-9.567, 5.524, 0.0], [0.0, 0.0, 47.811]], "sites_fractional": [["Ga", 0.9955, 0.5129, 0.5863], ["Ga", 0.1664, 0.8325, 0.5866], ["Ga", 0.9976, 0.9906, 0.5874], ["Ga", 0.1727, 0.3379, 0.5878], ["Ga", 0.3307, 0.6634, 0.5863], ["Ga", 0.3365, 0.164, 0.5887], ["Ga", 0.4997, 0.5074, 0.5886], ["Ga", 0.6731, 0.8409, 0.5897], ["Ga", 0.4993, 0.9954, 0.585], ["Ga", 0.6651, 0.3293, 0.585], ["Ga", 0.8466, 0.6632, 0.5853], ["Ga", 0.8338, 0.1719, 0.5845], ["N", 0.1669, 0.6684, 0.5728], ["N", 0.334, 0.0013, 0.572], ["N", 0.1661, 0.1637, 0.5762], ["N", 0.3352, 0.4986, 0.5718], ["N", 0.5028, 0.8288, 0.5739], ["N", 0.4981, 0.3365, 0.5757], ["N", 0.6761, 0.6709, 0.5766], ["N", 0.838, 0.0048, 0.574], ["N", 0.6636, 0.1622, 0.5717], ["N", 0.8254, 0.4909, 0.5701], ["N", 0.0034, 0.8324, 0.5715], ["N", 0.0046, 0.3427, 0.5755], ["Ga", 0.1671, 0.6674, 0.5324], ["Ga", 0.333, 0.0003, 0.5322], ["Ga", 0.1669, 0.166, 0.5338], ["Ga", 0.3337, 0.4998, 0.5322], ["Ga", 0.5005, 0.8323, 0.533], ["Ga", 0.4989, 0.3339, 0.5335], ["Ga", 0.6678, 0.6672, 0.5339], ["Ga", 0.8337, 0.9997, 0.5329], ["Ga", 0.6657, 0.1659, 0.5316], ["Ga", 0.8326, 0.4989, 0.5309], ["Ga", 0.0011, 0.8335, 0.5318], ["Ga", 0.0018, 0.3358, 0.5332], ["N", 0.0, 0.5, 0.5191], ["N", 0.1667, 0.8333, 0.5191], ["N", 0.0, 0.0, 0.5191], ["N", 0.1667, 0.3333, 0.5191], ["N", 0.3333, 0.6667, 0.5191], ["N", 0.3333, 0.1667, 0.5191], ["N", 0.5, 0.5, 0.5191], ["N", 0.6667, 0.8333, 0.5191], ["N", 0.5, 0.0, 0.5191], ["N", 0.6667, 0.3333, 0.5191], ["N", 0.8333, 0.6667, 0.5191], ["N", 0.8333, 0.1667, 0.5191], ["Ga", 0.0, 0.5, 0.4782], ["Ga", 0.1667, 0.8333, 0.4782], ["Ga", 0.0, 0.0, 0.4782], ["Ga", 0.1667, 0.3333, 0.4782], ["Ga", 0.3333, 0.6667, 0.4782], ["Ga", 0.3333, 0.1667, 0.4782], ["Ga", 0.5, 0.5, 0.4782], ["Ga", 0.6667, 0.8333, 0.4782], ["Ga", 0.5, 0.0, 0.4782], ["Ga", 0.6667, 0.3333, 0.4782], ["Ga", 0.8333, 0.6667, 0.4782], ["Ga", 0.8333, 0.1667, 0.4782], ["N", 0.1667, 0.6667, 0.4648], ["N", 0.3333, 1.0, 0.4648], ["N", 0.1667, 0.1667, 0.4648], ["N", 0.3333, 0.5, 0.4648], ["N", 0.5, 0.8333, 0.4648], ["N", 0.5, 0.3333, 0.4648], ["N", 0.6667, 0.6667, 0.4648], ["N", 0.8333, 1.0, 0.4648], ["N", 0.6667, 0.1667, 0.4648], ["N", 0.8333, 0.5, 0.4648], ["N", 0.0, 0.8333, 0.4648], ["N", 1.0, 0.3333, 0.4648], ["Ga", 0.1667, 0.6667, 0.4239], ["Ga", 0.3333, 1.0, 0.4239], ["Ga", 0.1667, 0.1667, 0.4239], ["Ga", 0.3333, 0.5, 0.4239], ["Ga", 0.5, 0.8333, 0.4239], ["Ga", 0.5, 0.3333, 0.4239], ["Ga", 0.6667, 0.6667, 0.4239], ["Ga", 0.8333, 1.0, 0.4239], ["Ga", 0.6667, 0.1667, 0.4239], ["Ga", 0.8333, 0.5, 0.4239], ["Ga", 0.0, 0.8333, 0.4239], ["Ga", 1.0, 0.3333, 0.4239], ["N", 0.0, 0.5, 0.4105], ["N", 0.1667, 0.8333, 0.4105], ["N", 0.0, 0.0, 0.4105], ["N", 0.1667, 0.3333, 0.4105], ["N", 0.3333, 0.6667, 0.4105], ["N", 0.3333, 0.1667, 0.4105], ["N", 0.5, 0.5, 0.4105], ["N", 0.6667, 0.8333, 0.4105], ["N", 0.5, 0.0, 0.4105], ["N", 0.6667, 0.3333, 0.4105], ["N", 0.8333, 0.6667, 0.4105], ["N", 0.8333, 0.1667, 0.4105], ["Ga", 0.0, 0.5, 0.3696], ["Ga", 0.1667, 0.8333, 0.3696], ["Ga", 0.0, 0.0, 0.3696], ["Ga", 0.1667, 0.3333, 0.3696], ["Ga", 0.3333, 0.6667, 0.3696], ["Ga", 0.3333, 0.1667, 0.3696], ["Ga", 0.5, 0.5, 0.3696], ["Ga", 0.6667, 0.8333, 0.3696], ["Ga", 0.5, 0.0, 0.3696], ["Ga", 0.6667, 0.3333, 0.3696], ["Ga", 0.8333, 0.6667, 0.3696], ["Ga", 0.8333, 0.1667, 0.3696], ["N", 0.1667, 0.6667, 0.3562], ["N", 0.3333, 1.0, 0.3562], ["N", 0.1667, 0.1667, 0.3562], ["N", 0.3333, 0.5, 0.3562], ["N", 0.5, 0.8333, 0.3562], ["N", 0.5, 0.3333, 0.3562], ["N", 0.6667, 0.6667, 0.3562], ["N", 0.8333, 1.0, 0.3562], ["N", 0.6667, 0.1667, 0.3562], ["N", 0.8333, 0.5, 0.3562], ["N", 0.0, 0.8333, 0.3562], ["N", 1.0, 0.3333, 0.3562], ["H", 0.3333, 1.0, 0.3348], ["H", 0.1667, 0.1667, 0.3348], ["H", 0.3333, 0.5, 0.3348], ["H", 0.5, 0.8333, 0.3348], ["H", 0.6667, 0.6667, 0.3348], ["H", 0.6667, 0.1667, 0.3348], ["H", 0.8333, 0.5, 0.3348], ["H", 0.0, 0.8333, 0.3348], ["H", 1.0, 0.3333, 0.3348], ["Ga", 0.9905, 0.4989, 0.9999], ["Ga", 0.1587, 0.8344, 0.9989], ["Ga", 0.0012, 0.9982, 0.9997], ["Ga", 0.1586, 0.3306, 0.0021], ["Ga", 0.3327, 0.6687, 0.0016], ["Ga", 0.3349, 0.1639, 0.9993], ["Ga", 0.4826, 0.49, 0.9994], ["Ga", 0.6579, 0.8352, 0.9977], ["Ga", 0.5002, 0.0006, 0.0013], ["Ga", 0.669, 0.3365, 0.0013], ["Ga", 0.8211, 0.6664, 0.9993], ["Ga", 0.8257, 0.156, 0.9973], ["N", 0.1614, 0.6668, 0.0111], ["N", 0.3274, 0.9944, 0.0135], ["N", 0.1687, 0.1678, 0.013], ["N", 0.3238, 0.4982, 0.0143], ["N", 0.4948, 0.8327, 0.015], ["N", 0.4989, 0.3326, 0.013], ["N", 0.6521, 0.6626, 0.0127], ["N", 0.8345, 0.9963, 0.0126], ["N", 0.6674, 0.1677, 0.0135], ["N", 0.8312, 0.5063, 0.0143], ["N", 0.9928, 0.8286, 0.0134], ["N", 0.9927, 0.3328, 0.0132], ["Ga", 0.1658, 0.667, 0.0535], ["Ga", 0.3325, 0.999, 0.0541], ["Ga", 0.1672, 0.1663, 0.054], ["Ga", 0.3328, 0.5, 0.0548], ["Ga", 0.5005, 0.8336, 0.0548], ["Ga", 0.5, 0.3335, 0.054], ["Ga", 0.6647, 0.6666, 0.0535], ["Ga", 0.8334, 0.9995, 0.0534], ["Ga", 0.6677, 0.1668, 0.0541], ["Ga", 0.8333, 0.5015, 0.0545], ["Ga", 0.9988, 0.8324, 0.054], ["Ga", 0.9983, 0.3331, 0.054], ["N", 0.0, 0.5, 0.0677], ["N", 0.1667, 0.8333, 0.0677], ["N", 0.0, 0.0, 0.0677], ["N", 0.1667, 0.3333, 0.0677], ["N", 0.3333, 0.6667, 0.0677], ["N", 0.3333, 0.1667, 0.0677], ["N", 0.5, 0.5, 0.0677], ["N", 0.6667, 0.8333, 0.0677], ["N", 0.5, 0.0, 0.0677], ["N", 0.6667, 0.3333, 0.0677], ["N", 0.8333, 0.6667, 0.0677], ["N", 0.8333, 0.1667, 0.0677], ["Ga", 0.0, 0.5, 0.1086], ["Ga", 0.1667, 0.8333, 0.1086], ["Ga", 0.0, 0.0, 0.1086], ["Ga", 0.1667, 0.3333, 0.1086], ["Ga", 0.3333, 0.6667, 0.1086], ["Ga", 0.3333, 0.1667, 0.1086], ["Ga", 0.5, 0.5, 0.1086], ["Ga", 0.6667, 0.8333, 0.1086], ["Ga", 0.5, 0.0, 0.1086], ["Ga", 0.6667, 0.3333, 0.1086], ["Ga", 0.8333, 0.6667, 0.1086], ["Ga", 0.8333, 0.1667, 0.1086], ["N", 0.1667, 0.6667, 0.122], ["N", 0.3333, 1.0, 0.122], ["N", 0.1667, 0.1667, 0.122], ["N", 0.3333, 0.5, 0.122], ["N", 0.5, 0.8333, 0.122], ["N", 0.5, 0.3333, 0.122], ["N", 0.6667, 0.6667, 0.122], ["N", 0.8333, 1.0, 0.122], ["N", 0.6667, 0.1667, 0.122], ["N", 0.8333, 0.5, 0.122], ["N", 0.0, 0.8333, 0.122], ["N", 1.0, 0.3333, 0.122], ["Ga", 0.1667, 0.6667, 0.163], ["Ga", 0.3333, 1.0, 0.163], ["Ga", 0.1667, 0.1667, 0.163], ["Ga", 0.3333, 0.5, 0.163], ["Ga", 0.5, 0.8333, 0.163], ["Ga", 0.5, 0.3333, 0.163], ["Ga", 0.6667, 0.6667, 0.163], ["Ga", 0.8333, 1.0, 0.163], ["Ga", 0.6667, 0.1667, 0.163], ["Ga", 0.8333, 0.5, 0.163], ["Ga", 0.0, 0.8333, 0.163], ["Ga", 1.0, 0.3333, 0.163], ["N", 0.0, 0.5, 0.1764], ["N", 0.1667, 0.8333, 0.1764], ["N", 0.0, 0.0, 0.1764], ["N", 0.1667, 0.3333, 0.1764], ["N", 0.3333, 0.6667, 0.1764], ["N", 0.3333, 0.1667, 0.1764], ["N", 0.5, 0.5, 0.1764], ["N", 0.6667, 0.8333, 0.1764], ["N", 0.5, 0.0, 0.1764], ["N", 0.6667, 0.3333, 0.1764], ["N", 0.8333, 0.6667, 0.1764], ["N", 0.8333, 0.1667, 0.1764], ["Ga", 0.0, 0.5, 0.2173], ["Ga", 0.1667, 0.8333, 0.2173], ["Ga", 0.0, 0.0, 0.2173], ["Ga", 0.1667, 0.3333, 0.2173], ["Ga", 0.3333, 0.6667, 0.2173], ["Ga", 0.3333, 0.1667, 0.2173], ["Ga", 0.5, 0.5, 0.2173], ["Ga", 0.6667, 0.8333, 0.2173], ["Ga", 0.5, 0.0, 0.2173], ["Ga", 0.6667, 0.3333, 0.2173], ["Ga", 0.8333, 0.6667, 0.2173], ["Ga", 0.8333, 0.1667, 0.2173], ["N", 0.1667, 0.6667, 0.2307], ["N", 0.3333, 1.0, 0.2307], ["N", 0.1667, 0.1667, 0.2307], ["N", 0.3333, 0.5, 0.2307], ["N", 0.5, 0.8333, 0.2307], ["N", 0.5, 0.3333, 0.2307], ["N", 0.6667, 0.6667, 0.2307], ["N", 0.8333, 1.0, 0.2307], ["N", 0.6667, 0.1667, 0.2307], ["N", 0.8333, 0.5, 0.2307], ["N", 0.0, 0.8333, 0.2307], ["N", 1.0, 0.3333, 0.2307], ["H", 0.3333, 1.0, 0.252], ["H", 0.1667, 0.1667, 0.252], ["H", 0.3333, 0.5, 0.252], ["H", 0.5, 0.8333, 0.252], ["H", 0.6667, 0.6667, 0.252], ["H", 0.6667, 0.1667, 0.252], ["H", 0.8333, 0.5, 0.252], ["H", 0.0, 0.8333, 0.252], ["H", 1.0, 0.3333, 0.252], ["B", 0.6766, 0.6402, 0.9464], ["O", 0.4911, 0.0283, 0.9613], ["O", 0.1455, 0.3197, 0.9606], ["O", 0.5504, 0.3841, 0.6695], ["In", 0.9224, 0.6477, 0.6548], ["B", 0.2289, 0.1708, 0.7047], ["O", 0.8164, 0.3589, 0.9225], ["O", 0.4789, 0.1191, 0.8604], ["B", 0.2869, 0.1187, 0.7519], ["O", 0.8949, 0.2121, 0.9613], ["B", 0.9015, 0.3254, 0.9061], ["O", 0.4411, 0.6081, 0.755], ["B", 0.7541, 0.5712, 0.8468], ["O", 0.4547, 0.3201, 0.8715], ["O", 0.6605, 0.4858, 0.713], ["O", 0.1319, 0.7207, 0.7183], ["O", 0.8106, 0.1894, 0.6227], ["O", 0.2128, 0.8674, 0.624], ["O", 0.9563, 0.7656, 0.7285], ["O", 0.3548, 0.1433, 0.962], ["B", 0.4893, 0.0152, 0.7148], ["In", 0.7999, 0.8732, 0.855], ["B", 0.9023, 0.3646, 0.6847], ["B", 0.4626, 0.6747, 0.9487], ["In", 0.1347, 0.453, 0.863], ["O", 0.4792, 0.7388, 0.6775], ["O", 0.0106, 0.0768, 0.6563], ["O", 0.0195, 0.3229, 0.9198], ["O", 0.3669, 0.6877, 0.9636], ["O", 0.4897, 0.9283, 0.7337], ["O", 0.2186, 0.705, 0.8249], ["O", 0.5905, 0.6956, 0.9589], ["O", 0.7321, 0.6706, 0.8585], ["O", 0.7573, 0.9099, 0.6862], ["O", 0.6836, 0.3173, 0.6228], ["B", 0.7706, 0.9283, 0.7143], ["O", 0.7276, 0.278, 0.7545], ["O", 0.9629, 0.5043, 0.9599], ["B", 0.4063, 0.1836, 0.8664], ["O", 0.6411, 0.5672, 0.9227], ["In", 0.5492, 0.8193, 0.7594], ["O", 0.1939, 0.8945, 0.8362], ["O", 0.9709, 0.2334, 0.7619], ["O", 0.836, 0.3216, 0.712], ["O", 0.1473, 0.5094, 0.72], ["O", 0.9647, 0.903, 0.6224], ["B", 0.8035, 0.0661, 0.8852], ["O", 0.697, 0.879, 0.6279], ["O", 0.3433, 0.2561, 0.7586], ["In", 0.479, 0.1786, 0.6673], ["O", 0.3948, 0.9858, 0.6931], ["B", 0.9149, 0.5411, 0.8816], ["O", 0.1846, 0.1731, 0.7951], ["O", 0.9475, 0.2803, 0.6734], ["O", 0.1205, 0.9691, 0.9186], ["O", 0.9451, 0.6194, 0.614], ["O", 0.8991, 0.0244, 0.8902], ["B", 0.5854, 0.9841, 0.9502], ["O", 0.8297, 0.5173, 0.8594], ["O", 0.9251, 0.4882, 0.6754], ["In", 0.1437, 0.2949, 0.6672], ["O", 0.6116, 0.8522, 0.8013], ["B", 0.2675, 0.2827, 0.7784], ["O", 0.3018, 0.0201, 0.7657], ["O", 0.4639, 0.1372, 0.9198], ["O", 0.2455, 0.6754, 0.6832], ["In", 0.6182, 0.7128, 0.6552], ["O", 0.0309, 0.9699, 0.8455], ["B", 0.2771, 0.3489, 0.9482], ["B", 0.4356, 0.1086, 0.9467], ["B", 0.342, 0.9818, 0.6252], ["O", 0.5905, 0.9584, 0.9235], ["O", 0.2527, 0.0973, 0.865], ["B", 0.6435, 0.4892, 0.6851], ["O", 0.1034, 0.2535, 0.8626], ["O", 0.023, 0.8625, 0.6673], ["O", 0.5867, 0.1622, 0.7143], ["B", 0.684, 0.5146, 0.7945], ["In", 0.9887, 0.412, 0.748], ["O", 0.7309, 0.6207, 0.6701], ["B", 0.7114, 0.2518, 0.7262], ["In", 0.1793, 0.9118, 0.6974], ["O", 0.2247, 0.3602, 0.6256], ["O", 0.3312, 0.5444, 0.8805], ["O", 0.5344, 0.1413, 0.784], ["O", 0.4738, 0.5505, 0.6256], ["In", 0.0894, 0.6765, 0.9311], ["O", 0.8407, 0.0106, 0.8191], ["O", 0.3567, 0.1178, 0.627], ["O", 0.2744, 0.3129, 0.9208], ["In", 0.7415, 0.6499, 0.7394], ["B", 0.3248, 0.5118, 0.6328], ["B", 0.0958, 0.9446, 0.9461], ["O", 0.0386, 0.0027, 0.9624], ["O", 0.2653, 0.1279, 0.6808], ["B", 0.2619, 0.8436, 0.8208], ["B", 0.3462, 0.6433, 0.6749], ["B", 0.7176, 0.2278, 0.6345], ["O", 0.1294, 0.8406, 0.9585], ["O", 0.7923, 0.6682, 0.9614], ["B", 0.8252, 0.4019, 0.9493], ["O", 0.7079, 0.3498, 0.9643], ["O", 0.96, 0.6482, 0.8991], ["B", 0.74, 0.9616, 0.7984], ["B", 0.0102, 0.6837, 0.7351], ["O", 0.2856, 0.6058, 0.6219], ["O", 0.958, 0.5776, 0.7535], ["O", 0.9634, 0.4396, 0.8837], ["O", 0.7215, 0.6349, 0.7813], ["In", 0.572, 0.0789, 0.8925], ["O", 0.4635, 0.9783, 0.623], ["In", 0.0533, 0.1582, 0.8247], ["O", 0.6883, 0.9754, 0.8701], ["O", 0.4358, 0.6356, 0.9211], ["B", 0.3318, 0.5426, 0.7719], ["O", 0.6599, 0.9701, 0.9716], ["O", 0.7684, 0.0178, 0.7714], ["O", 0.7037, 0.815, 0.7318], ["O", 0.8499, 0.0635, 0.7252], ["O", 0.6675, 0.1679, 0.66], ["O", 0.6944, 0.5034, 0.8224], ["O", 0.1329, 0.4646, 0.8206], ["B", 0.2078, 0.594, 0.8093], ["B", 0.3287, 0.6193, 0.9036], ["O", 0.3663, 0.9239, 0.8025], ["B", 0.1598, 0.9828, 0.8486], ["O", 0.2734, 0.4072, 0.7806], ["B", 0.6253, 0.27, 0.7735], ["B", 0.8686, 0.1082, 0.7528], ["B", 0.4011, 0.0329, 0.7848], ["O", 0.2345, 0.6597, 0.907], ["In", 0.1201, 0.1307, 0.8962], ["B", 0.0057, 0.9546, 0.6485], ["In", 0.4659, 0.4589, 0.8998], ["B", 0.1755, 0.6277, 0.7076], ["O", 0.8079, 0.1902, 0.8921], ["O", 0.2101, 0.0746, 0.7274], ["O", 0.3081, 0.5102, 0.6641], ["O", 0.6274, 0.3882, 0.7798], ["O", 0.194, 0.2675, 0.7069], ["O", 0.2702, 0.6176, 0.7833], ["B", 0.0121, 0.28, 0.9469], ["O", 0.3925, 0.417, 0.9639], ["In", 0.802, 0.062, 0.6569]]}, "structure_after_r2scan": {"lattice_angstrom": [[9.567, 5.524, 0.0], [-9.567, 5.524, 0.0], [0.0, 0.0, 47.811]], "sites_fractional": [["Ga", 0.9952, 0.512, 0.5862], ["Ga", 0.1653, 0.8306, 0.5869], ["Ga", 0.9977, 0.9902, 0.5877], ["Ga", 0.1715, 0.3373, 0.5877], ["Ga", 0.3321, 0.6637, 0.5864], ["Ga", 0.3357, 0.1627, 0.5892], ["Ga", 0.4986, 0.5048, 0.5878], ["Ga", 0.6732, 0.841, 0.5901], ["Ga", 0.4981, 0.9943, 0.5853], ["Ga", 0.6641, 0.3285, 0.5849], ["Ga", 0.8455, 0.6609, 0.5853], ["Ga", 0.832, 0.1708, 0.585], ["N", 0.1678, 0.6678, 0.5729], ["N", 0.3327, 0.0002, 0.5724], ["N", 0.1662, 0.1635, 0.5764], ["N", 0.3343, 0.4983, 0.5718], ["N", 0.5039, 0.8295, 0.5739], ["N", 0.4967, 0.3342, 0.5754], ["N", 0.6754, 0.6703, 0.5767], ["N", 0.8378, 0.0044, 0.5745], ["N", 0.6624, 0.1613, 0.5718], ["N", 0.8246, 0.4895, 0.57], ["N", 0.0027, 0.8317, 0.5718], ["N", 0.0029, 0.3412, 0.5756], ["Ga", 0.1672, 0.6674, 0.5324], ["Ga", 0.333, 0.0002, 0.5324], ["Ga", 0.167, 0.1659, 0.5339], ["Ga", 0.3335, 0.4999, 0.5321], ["Ga", 0.5008, 0.8326, 0.533], ["Ga", 0.4987, 0.3333, 0.5334], ["Ga", 0.668, 0.6676, 0.5338], ["Ga", 0.8337, 0.9998, 0.5331], ["Ga", 0.6655, 0.1658, 0.5317], ["Ga", 0.8324, 0.4988, 0.5308], ["Ga", 0.0011, 0.8335, 0.5319], ["Ga", 0.0013, 0.3355, 0.5333], ["N", 0.0, 0.5, 0.5191], ["N", 0.1667, 0.8333, 0.5191], ["N", 0.0, 0.0, 0.5191], ["N", 0.1667, 0.3333, 0.5191], ["N", 0.3333, 0.6667, 0.5191], ["N", 0.3333, 0.1667, 0.5191], ["N", 0.5, 0.5, 0.5191], ["N", 0.6667, 0.8333, 0.5191], ["N", 0.5, 0.0, 0.5191], ["N", 0.6667, 0.3333, 0.5191], ["N", 0.8333, 0.6667, 0.5191], ["N", 0.8333, 0.1667, 0.5191], ["Ga", 0.0, 0.5, 0.4782], ["Ga", 0.1667, 0.8333, 0.4782], ["Ga", 0.0, 0.0, 0.4782], ["Ga", 0.1667, 0.3333, 0.4782], ["Ga", 0.3333, 0.6667, 0.4782], ["Ga", 0.3333, 0.1667, 0.4782], ["Ga", 0.5, 0.5, 0.4782], ["Ga", 0.6667, 0.8333, 0.4782], ["Ga", 0.5, 0.0, 0.4782], ["Ga", 0.6667, 0.3333, 0.4782], ["Ga", 0.8333, 0.6667, 0.4782], ["Ga", 0.8333, 0.1667, 0.4782], ["N", 0.1667, 0.6667, 0.4648], ["N", 0.3333, 1.0, 0.4648], ["N", 0.1667, 0.1667, 0.4648], ["N", 0.3333, 0.5, 0.4648], ["N", 0.5, 0.8333, 0.4648], ["N", 0.5, 0.3333, 0.4648], ["N", 0.6667, 0.6667, 0.4648], ["N", 0.8333, 1.0, 0.4648], ["N", 0.6667, 0.1667, 0.4648], ["N", 0.8333, 0.5, 0.4648], ["N", 0.0, 0.8333, 0.4648], ["N", 1.0, 0.3333, 0.4648], ["Ga", 0.1667, 0.6667, 0.4239], ["Ga", 0.3333, 1.0, 0.4239], ["Ga", 0.1667, 0.1667, 0.4239], ["Ga", 0.3333, 0.5, 0.4239], ["Ga", 0.5, 0.8333, 0.4239], ["Ga", 0.5, 0.3333, 0.4239], ["Ga", 0.6667, 0.6667, 0.4239], ["Ga", 0.8333, 1.0, 0.4239], ["Ga", 0.6667, 0.1667, 0.4239], ["Ga", 0.8333, 0.5, 0.4239], ["Ga", 0.0, 0.8333, 0.4239], ["Ga", 1.0, 0.3333, 0.4239], ["N", 0.0, 0.5, 0.4105], ["N", 0.1667, 0.8333, 0.4105], ["N", 0.0, 0.0, 0.4105], ["N", 0.1667, 0.3333, 0.4105], ["N", 0.3333, 0.6667, 0.4105], ["N", 0.3333, 0.1667, 0.4105], ["N", 0.5, 0.5, 0.4105], ["N", 0.6667, 0.8333, 0.4105], ["N", 0.5, 0.0, 0.4105], ["N", 0.6667, 0.3333, 0.4105], ["N", 0.8333, 0.6667, 0.4105], ["N", 0.8333, 0.1667, 0.4105], ["Ga", 0.0, 0.5, 0.3696], ["Ga", 0.1667, 0.8333, 0.3696], ["Ga", 0.0, 0.0, 0.3696], ["Ga", 0.1667, 0.3333, 0.3696], ["Ga", 0.3333, 0.6667, 0.3696], ["Ga", 0.3333, 0.1667, 0.3696], ["Ga", 0.5, 0.5, 0.3696], ["Ga", 0.6667, 0.8333, 0.3696], ["Ga", 0.5, 0.0, 0.3696], ["Ga", 0.6667, 0.3333, 0.3696], ["Ga", 0.8333, 0.6667, 0.3696], ["Ga", 0.8333, 0.1667, 0.3696], ["N", 0.1667, 0.6667, 0.3562], ["N", 0.3333, 1.0, 0.3562], ["N", 0.1667, 0.1667, 0.3562], ["N", 0.3333, 0.5, 0.3562], ["N", 0.5, 0.8333, 0.3562], ["N", 0.5, 0.3333, 0.3562], ["N", 0.6667, 0.6667, 0.3562], ["N", 0.8333, 1.0, 0.3562], ["N", 0.6667, 0.1667, 0.3562], ["N", 0.8333, 0.5, 0.3562], ["N", 0.0, 0.8333, 0.3562], ["N", 1.0, 0.3333, 0.3562], ["H", 0.3333, 1.0, 0.3348], ["H", 0.1667, 0.1667, 0.3348], ["H", 0.3333, 0.5, 0.3348], ["H", 0.5, 0.8333, 0.3348], ["H", 0.6667, 0.6667, 0.3348], ["H", 0.6667, 0.1667, 0.3348], ["H", 0.8333, 0.5, 0.3348], ["H", 0.0, 0.8333, 0.3348], ["H", 1.0, 0.3333, 0.3348], ["Ga", 0.9946, 0.5011, 0.0002], ["Ga", 0.1633, 0.836, 0.9991], ["Ga", 0.0055, 0.999, 0.9993], ["Ga", 0.1621, 0.3318, 0.0022], ["Ga", 0.3361, 0.6701, 0.0016], ["Ga", 0.3381, 0.1659, 0.9996], ["Ga", 0.4878, 0.493, 0.9998], ["Ga", 0.6616, 0.8365, 0.9979], ["Ga", 0.506, 0.0039, 0.0014], ["Ga", 0.6734, 0.3392, 0.0015], ["Ga", 0.8259, 0.6702, 0.0005], ["Ga", 0.8293, 0.1575, 0.9971], ["N", 0.1654, 0.6685, 0.0113], ["N", 0.332, 0.9968, 0.0134], ["N", 0.1714, 0.169, 0.0131], ["N", 0.3271, 0.4996, 0.0142], ["N", 0.4982, 0.8339, 0.0149], ["N", 0.5025, 0.3345, 0.0131], ["N", 0.6553, 0.6636, 0.0133], ["N", 0.8379, 0.9968, 0.0123], ["N", 0.6718, 0.1713, 0.0138], ["N", 0.8356, 0.509, 0.0144], ["N", 0.9983, 0.8313, 0.0137], ["N", 0.9964, 0.3347, 0.0132], ["Ga", 0.1663, 0.6673, 0.0537], ["Ga", 0.333, 0.9993, 0.0541], ["Ga", 0.1673, 0.1664, 0.0541], ["Ga", 0.333, 0.5001, 0.0548], ["Ga", 0.5008, 0.8338, 0.0548], ["Ga", 0.5005, 0.3337, 0.0541], ["Ga", 0.6649, 0.6665, 0.0538], ["Ga", 0.8339, 0.9995, 0.0533], ["Ga", 0.6682, 0.1674, 0.0542], ["Ga", 0.8337, 0.5017, 0.0546], ["Ga", 0.9996, 0.833, 0.0542], ["Ga", 0.9987, 0.3332, 0.054], ["N", 0.0, 0.5, 0.0677], ["N", 0.1667, 0.8333, 0.0677], ["N", 0.0, 0.0, 0.0677], ["N", 0.1667, 0.3333, 0.0677], ["N", 0.3333, 0.6667, 0.0677], ["N", 0.3333, 0.1667, 0.0677], ["N", 0.5, 0.5, 0.0677], ["N", 0.6667, 0.8333, 0.0677], ["N", 0.5, 0.0, 0.0677], ["N", 0.6667, 0.3333, 0.0677], ["N", 0.8333, 0.6667, 0.0677], ["N", 0.8333, 0.1667, 0.0677], ["Ga", 0.0, 0.5, 0.1086], ["Ga", 0.1667, 0.8333, 0.1086], ["Ga", 0.0, 0.0, 0.1086], ["Ga", 0.1667, 0.3333, 0.1086], ["Ga", 0.3333, 0.6667, 0.1086], ["Ga", 0.3333, 0.1667, 0.1086], ["Ga", 0.5, 0.5, 0.1086], ["Ga", 0.6667, 0.8333, 0.1086], ["Ga", 0.5, 0.0, 0.1086], ["Ga", 0.6667, 0.3333, 0.1086], ["Ga", 0.8333, 0.6667, 0.1086], ["Ga", 0.8333, 0.1667, 0.1086], ["N", 0.1667, 0.6667, 0.122], ["N", 0.3333, 1.0, 0.122], ["N", 0.1667, 0.1667, 0.122], ["N", 0.3333, 0.5, 0.122], ["N", 0.5, 0.8333, 0.122], ["N", 0.5, 0.3333, 0.122], ["N", 0.6667, 0.6667, 0.122], ["N", 0.8333, 1.0, 0.122], ["N", 0.6667, 0.1667, 0.122], ["N", 0.8333, 0.5, 0.122], ["N", 0.0, 0.8333, 0.122], ["N", 1.0, 0.3333, 0.122], ["Ga", 0.1667, 0.6667, 0.163], ["Ga", 0.3333, 1.0, 0.163], ["Ga", 0.1667, 0.1667, 0.163], ["Ga", 0.3333, 0.5, 0.163], ["Ga", 0.5, 0.8333, 0.163], ["Ga", 0.5, 0.3333, 0.163], ["Ga", 0.6667, 0.6667, 0.163], ["Ga", 0.8333, 1.0, 0.163], ["Ga", 0.6667, 0.1667, 0.163], ["Ga", 0.8333, 0.5, 0.163], ["Ga", 0.0, 0.8333, 0.163], ["Ga", 1.0, 0.3333, 0.163], ["N", 0.0, 0.5, 0.1764], ["N", 0.1667, 0.8333, 0.1764], ["N", 0.0, 0.0, 0.1764], ["N", 0.1667, 0.3333, 0.1764], ["N", 0.3333, 0.6667, 0.1764], ["N", 0.3333, 0.1667, 0.1764], ["N", 0.5, 0.5, 0.1764], ["N", 0.6667, 0.8333, 0.1764], ["N", 0.5, 0.0, 0.1764], ["N", 0.6667, 0.3333, 0.1764], ["N", 0.8333, 0.6667, 0.1764], ["N", 0.8333, 0.1667, 0.1764], ["Ga", 0.0, 0.5, 0.2173], ["Ga", 0.1667, 0.8333, 0.2173], ["Ga", 0.0, 0.0, 0.2173], ["Ga", 0.1667, 0.3333, 0.2173], ["Ga", 0.3333, 0.6667, 0.2173], ["Ga", 0.3333, 0.1667, 0.2173], ["Ga", 0.5, 0.5, 0.2173], ["Ga", 0.6667, 0.8333, 0.2173], ["Ga", 0.5, 0.0, 0.2173], ["Ga", 0.6667, 0.3333, 0.2173], ["Ga", 0.8333, 0.6667, 0.2173], ["Ga", 0.8333, 0.1667, 0.2173], ["N", 0.1667, 0.6667, 0.2307], ["N", 0.3333, 1.0, 0.2307], ["N", 0.1667, 0.1667, 0.2307], ["N", 0.3333, 0.5, 0.2307], ["N", 0.5, 0.8333, 0.2307], ["N", 0.5, 0.3333, 0.2307], ["N", 0.6667, 0.6667, 0.2307], ["N", 0.8333, 1.0, 0.2307], ["N", 0.6667, 0.1667, 0.2307], ["N", 0.8333, 0.5, 0.2307], ["N", 0.0, 0.8333, 0.2307], ["N", 1.0, 0.3333, 0.2307], ["H", 0.3333, 1.0, 0.252], ["H", 0.1667, 0.1667, 0.252], ["H", 0.3333, 0.5, 0.252], ["H", 0.5, 0.8333, 0.252], ["H", 0.6667, 0.6667, 0.252], ["H", 0.6667, 0.1667, 0.252], ["H", 0.8333, 0.5, 0.252], ["H", 0.0, 0.8333, 0.252], ["H", 1.0, 0.3333, 0.252], ["B", 0.6913, 0.661, 0.9478], ["O", 0.4946, 0.0416, 0.9613], ["O", 0.1608, 0.3241, 0.9606], ["O", 0.5745, 0.4043, 0.6754], ["In", 0.9676, 0.6827, 0.6535], ["B", 0.2382, 0.2045, 0.7069], ["O", 0.8253, 0.3565, 0.9231], ["O", 0.5037, 0.1332, 0.8611], ["B", 0.3144, 0.1644, 0.7538], ["O", 0.9098, 0.2114, 0.9616], ["B", 0.9148, 0.3276, 0.9066], ["O", 0.4713, 0.6324, 0.7593], ["B", 0.7737, 0.5819, 0.8484], ["O", 0.4941, 0.3425, 0.8713], ["O", 0.715, 0.5401, 0.7139], ["O", 0.1535, 0.7405, 0.7172], ["O", 0.7992, 0.1821, 0.6229], ["O", 0.2098, 0.8642, 0.6248], ["O", 0.0007, 0.8125, 0.73], ["O", 0.3597, 0.1564, 0.9619], ["B", 0.5003, 0.0392, 0.7174], ["In", 0.8185, 0.88, 0.8562], ["B", 0.9217, 0.3903, 0.6834], ["B", 0.4769, 0.6958, 0.9489], ["In", 0.1618, 0.4743, 0.8674], ["O", 0.5122, 0.7077, 0.6834], ["O", 0.0083, 0.0864, 0.6554], ["O", 0.0338, 0.3275, 0.9203], ["O", 0.3707, 0.6938, 0.9632], ["O", 0.5037, 0.9551, 0.7367], ["O", 0.2813, 0.775, 0.8286], ["O", 0.6038, 0.717, 0.9604], ["O", 0.7465, 0.6764, 0.8607], ["O", 0.7732, 0.9508, 0.6925], ["O", 0.6744, 0.3139, 0.6229], ["B", 0.7843, 0.9715, 0.7202], ["O", 0.7471, 0.311, 0.7532], ["O", 0.9729, 0.5078, 0.9599], ["B", 0.4373, 0.2046, 0.8671], ["O", 0.6576, 0.5886, 0.9241], ["In", 0.5588, 0.8451, 0.7644], ["O", 0.2508, 0.9697, 0.8283], ["O", 0.9727, 0.2677, 0.7694], ["O", 0.8517, 0.3541, 0.7104], ["O", 0.1719, 0.5346, 0.7255], ["O", 0.9742, 0.9097, 0.6232], ["B", 0.8192, 0.0678, 0.8866], ["O", 0.6969, 0.8742, 0.6289], ["O", 0.3673, 0.3008, 0.7612], ["In", 0.4835, 0.1975, 0.6685], ["O", 0.3988, 0.0103, 0.6969], ["B", 0.9264, 0.5415, 0.883], ["O", 0.196, 0.1985, 0.7949], ["O", 0.9496, 0.2933, 0.6721], ["O", 0.1394, 0.9772, 0.9189], ["O", 0.9473, 0.6188, 0.6134], ["O", 0.9201, 0.0324, 0.8911], ["B", 0.5913, 0.0002, 0.951], ["O", 0.835, 0.5157, 0.8619], ["O", 0.9652, 0.5197, 0.6743], ["In", 0.1414, 0.3, 0.6671], ["O", 0.6322, 0.8618, 0.8059], ["B", 0.2862, 0.3176, 0.7813], ["O", 0.3418, 0.0693, 0.7656], ["O", 0.4785, 0.1588, 0.9201], ["O", 0.2946, 0.6928, 0.6889], ["In", 0.6245, 0.694, 0.6519], ["O", 0.0613, 0.9902, 0.8473], ["B", 0.2947, 0.3605, 0.9481], ["B", 0.4432, 0.1245, 0.9467], ["B", 0.3404, 0.98, 0.6264], ["O", 0.6006, 0.9741, 0.9245], ["O", 0.2835, 0.1226, 0.8665], ["B", 0.6823, 0.5195, 0.6865], ["O", 0.125, 0.2728, 0.8641], ["O", 0.0442, 0.8896, 0.6685], ["O", 0.6037, 0.1838, 0.7145], ["B", 0.7309, 0.5662, 0.7945], ["In", 0.9968, 0.4364, 0.7488], ["O", 0.7626, 0.6332, 0.6668], ["B", 0.729, 0.2791, 0.7249], ["In", 0.185, 0.9431, 0.7024], ["O", 0.2187, 0.367, 0.6255], ["O", 0.3691, 0.5585, 0.8809], ["O", 0.565, 0.2087, 0.7865], ["O", 0.4722, 0.537, 0.6254], ["In", 0.1108, 0.68, 0.9314], ["O", 0.8621, 0.0229, 0.822], ["O", 0.3539, 0.1157, 0.6285], ["O", 0.294, 0.3266, 0.9204], ["In", 0.7769, 0.698, 0.7416], ["B", 0.3272, 0.515, 0.6332], ["B", 0.1088, 0.9479, 0.9461], ["O", 0.049, 0.0038, 0.9623], ["O", 0.2764, 0.1631, 0.6828], ["B", 0.321, 0.9054, 0.8191], ["B", 0.3749, 0.6378, 0.6795], ["B", 0.7089, 0.2246, 0.6346], ["O", 0.1414, 0.843, 0.9585], ["O", 0.8054, 0.6882, 0.9629], ["B", 0.836, 0.4052, 0.9496], ["O", 0.7187, 0.3545, 0.9646], ["O", 0.9797, 0.652, 0.8998], ["B", 0.754, 0.9789, 0.803], ["B", 0.0397, 0.7147, 0.7352], ["O", 0.3045, 0.6206, 0.6228], ["O", 0.9781, 0.6103, 0.7535], ["O", 0.9731, 0.4392, 0.8844], ["O", 0.7762, 0.6939, 0.7839], ["In", 0.5961, 0.1033, 0.8945], ["O", 0.4608, 0.9762, 0.6232], ["In", 0.071, 0.1736, 0.8267], ["O", 0.7039, 0.9741, 0.8722], ["O", 0.4677, 0.6747, 0.9208], ["B", 0.3667, 0.5768, 0.7776], ["O", 0.6604, 0.9835, 0.9731], ["O", 0.7685, 0.0516, 0.7781], ["O", 0.7306, 0.8589, 0.7382], ["O", 0.8518, 0.1065, 0.7319], ["O", 0.6607, 0.1689, 0.6605], ["O", 0.7362, 0.5339, 0.8216], ["O", 0.1764, 0.5299, 0.8269], ["B", 0.2616, 0.6549, 0.8154], ["B", 0.3589, 0.6351, 0.9028], ["O", 0.4228, 0.9712, 0.7991], ["B", 0.1965, 0.0182, 0.8475], ["O", 0.2944, 0.4414, 0.7869], ["B", 0.6585, 0.3247, 0.7726], ["B", 0.8693, 0.1438, 0.7598], ["B", 0.4444, 0.0858, 0.784], ["O", 0.2442, 0.6488, 0.9044], ["In", 0.14, 0.141, 0.897], ["B", 0.014, 0.9684, 0.649], ["In", 0.4915, 0.4727, 0.9001], ["B", 0.2072, 0.6499, 0.7109], ["O", 0.8226, 0.1922, 0.8929], ["O", 0.2315, 0.1173, 0.7302], ["O", 0.3127, 0.511, 0.6644], ["O", 0.6778, 0.4531, 0.7759], ["O", 0.1855, 0.2873, 0.7083], ["O", 0.3277, 0.6696, 0.7898], ["B", 0.0267, 0.2829, 0.9473], ["O", 0.4109, 0.4358, 0.9631], ["In", 0.7962, 0.0648, 0.6583]]}, "definitions": "The barrier for holes is the channel's valence edge less the insulator's, and that for electrons is the insulator's conduction edge less the channel's. By our own rule, the glass's valence edge passes over one filled level for every 20 anions, which in oxides usually puts it 0.2 to 0.7 eV under the highest, and with nitrogen can put it further. Its conduction edge passes over up to as many empty levels that are spread over fewer than ten atoms.", "run_times": ["r²SCAN and HSE06 on the channel's crystal (4 atoms): 11 s on 16 vCPUs (Intel Xeon).", "melt, quench and vibrations of the glass with PET-MAD, 6 runs (125 atoms): 3,829 to 4,090 s each on 4 vCPUs (AMD EPYC).", "r²SCAN relaxation of the glass in the DFT code, 6 runs (125 atoms): 178 to 746 s each on 16 vCPUs (AMD EPYC).", "levels of the glass in the DFT code, once with HSE06 and twice with dielectric-dependent PBE0, 6 runs (125 atoms): 218 to 425 s each on 16 vCPUs (AMD EPYC, Intel Xeon).", "melt and quench of the insulator on the channel with PET-MAD, 10 runs (312 atoms): 775 to 1,679 s each on 16 vCPUs (AMD EPYC, Intel Xeon).", "r²SCAN relaxation of the stack in the DFT code, 10 runs (402 atoms): 440 to 1,027 s each on 16 vCPUs (AMD EPYC, Intel Xeon)."]}